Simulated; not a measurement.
{"formula": "CaMn2O4", "space_group": "Pbcm", "property": "relaxed structure and ground state", "method": {"name": "r²SCANh", "program": "dft", "in_general": "The crystal is relaxed with density functional theory in a plane-wave PAW code, using r²SCANh, a hybrid of r²SCAN with a tenth of exact exchange, with spin. DFT starts from a learned potential's guess (PET-MAD or PET-OMat) where that lies near the starting structure, and from the starting structure too where the guess goes far. A few collinear magnetic orders are tried wherever a moment survives, and the relaxation keeps the starting symmetry unless such an order lowers it. All this is at 0 K, for perfectly ordered crystals, without zero-point energy, spin–orbit coupling, a Hubbard U or long-range dispersion forces. Here r²SCAN relaxes each crystal first and searches its magnetic orders. r²SCANh then relaxes it again on a coarser k-mesh, and its energy is corrected to the usual mesh by the change that r²SCAN shows between the two. That leaves an error of about 2 meV per atom in an insulator, and up to 20 in a metal. Where both functionals give a crystal no moments and a gap of over 0.15 eV, and r²SCAN shows that the coarser mesh displaces its structure, that is corrected in the same way."}, "structure": {"cell": {"a": 3.153, "b": 9.943, "c": 9.655}, "sites": [["Ca", "4d", 0.1798, 0.1479, 0.25], ["Mn", "8e", 0.2997, 0.6125, 0.5683], ["O", "4c", 0.0879, 0.25, 0], ["O", "4d", 0.3101, 0.8167, 0.25], ["O", "8e", 0.3031, 0.5274, 0.1075]], "relaxed_in": "r²SCANh", "starting_structure": "a measured one from the Crystallography Open Database", "before_relaxation": {"space_group": "Pbcm", "cell": {"a": 3.149, "b": 9.98, "c": 9.66}, "sites": [["Ca", "4d", 0.185, 0.15, 0.25], ["Mn", "8e", 0.292, 0.613, 0.567], ["O", "4c", 0.099, 0.25, 0], ["O", "4d", 0.31, 0.814, 0.25], ["O", "8e", 0.295, 0.5263, 0.1085]]}}, "values": {"volume_Å3_per_atom": 10.81, "density_g_per_cm3": 4.69, "formation_energy_eV_per_atom": -2.504, "band_gap_eV": 3.13, "least_direct_gap_eV": 3.13, "magnetic_order": "antiferromagnetic", "net_spin_moment_μB_per_formula_unit": 0.0, "largest_atomic_spin_moment_μB": 3.25}, "measured": ["Measured at 280 K: a = 3.149 Å, b = 9.980 Å and c = 9.660 Å (Zouari et al., Journal of Alloys and Compounds, 2003; COD 9012372). The relaxed volume is 0.3% smaller. In the measured cell, the relaxed fractional coordinates put every atom within 0.04 Å of its measured place."], "notes_on_the_results": {"notes": ["Relaxed CaMn₂O₄: space group Pbcm, 28 atoms in the primitive cell, 10.81 Å³ per atom, 4.69 g/cm³", "Neighbours: Ca has 8 O at 2.28 to 2.63 Å [1 more O at 3.32 Å]. Mn has 6 O (4 at 1.89 to 1.95 and 2 at 2.39 to 2.46 Å) [MnO₆ octahedron, uneven bonds, angles 81 to 95°]. O1 has 4 Mn (2 at 1.95 and 2 at 2.46 Å, the nearest two 102° apart) and 2 Ca at 2.63 Å. O2 has 2 Mn at 1.89 Å (136° apart) and 2 Ca at 2.28 and 2.32 Å. O3 has 3 Mn (1 at 1.90, 1 at 1.91 and 1 at 2.39 Å, the nearest two 99° apart) and 2 Ca at 2.38 and 2.45 Å. The shortest Mn–Mn distance is 2.89 Å, Ca–Mn 3.15 Å and Ca–Ca 3.15 Å.", "Formation energy: −2.504 eV per atom, from fcc Ca (space group Fm-3m), antiferromagnetic δ-Mn (space group Im-3m, not its usual form) and O₂ molecules.", "Magnetism: antiferromagnetic, with no net moment. Spins are opposed in all of the Mn–Mn pairs at 2.89 Å and in all at 3.04 Å. The pairs that O bridges at over 140° are Mn–O–Mn at 4.38 Å (167°), all parallel. The moments within atomic spheres, whose radii are about 0.4 of each atom's shortest bond and so grow with it, are Mn ±3.25, O3 ±0.04 μB. r²SCAN searched the magnetic orders from 38 collinear starts, and its best with opposed spins was then relaxed in r²SCANh, as were parallel spins. In r²SCANh it lies 45 meV per Mn below them. In r²SCAN itself, the best order with opposed spins lies 61 meV per Mn below parallel spins.", "r²SCAN had relaxed the crystal to 10.85 Å³ per atom.", "Band gap (r²SCANh): 3.13 eV, direct. That is in the zone of the magnetic cell, which is twice as large as the crystal's primitive cell and folds its bands. On this structure r²SCAN's gap is 1.98 eV, and direct."]}, "run_times": {"this_calculation": ["The learned potential PET-OMat, first guess at the structure, which DFT may not use (28 atoms): 10 s on 4 vCPUs (AMD EPYC).", "r²SCAN single point, 41 runs (spin-polarised): from 10 s (28 atoms, 24 k-points, light settings) to 2.4 min (28 atoms, 144 k-points) on 4 vCPUs, summing to 21 min.", "r²SCAN single point, 5 runs (spin-polarised): from 8 s (28 atoms, 24 k-points, light settings) to 66 s (56 atoms, 72 k-points) on 16 vCPUs, summing to 2.1 min.", "r²SCAN relaxation (28 atoms, 32 k-points, spin-polarised, 6 steps): 19 s on 16 vCPUs (AMD EPYC).", "r²SCAN relaxation, 3 runs (spin-polarised): from 31 s (28 atoms, 32 k-points, 6 steps) to 4.8 min (56 atoms, 16 k-points, 6 steps) on 4 vCPUs, summing to 6.9 min.", "r²SCANh single point, 2 runs (56 atoms, spin-polarised): 62 s (12 k-points) and 2.8 min (16 k-points) on 32 vCPUs.", "r²SCANh single point (28 atoms, 24 k-points, spin-polarised): 2.6 min on 16 vCPUs (AMD EPYC).", "PBEsol+U single point, 4 runs (spin-polarised): from 11 s (28 atoms, 12 k-points) to 24 s (56 atoms, 8 k-points) on 4 vCPUs (AMD EPYC), summing to 69 s.", "PBEsol+U search for the lowest filling of the orbitals, 2 runs (spin-polarised, light settings): 29 s (28 atoms, 12 k-points) and 31 s (56 atoms, 8 k-points) on 4 vCPUs (AMD EPYC).", "r²SCANh single point (56 atoms, 12 k-points, spin-polarised): 4.9 min on 32 vCPUs (AMD EPYC).", "r²SCANh single point (28 atoms, 24 k-points, spin-polarised): 4.1 min on 16 vCPUs (AMD EPYC).", "r²SCANh relaxation (56 atoms, 12 k-points, spin-polarised, 4 steps): 2.1 min on 32 vCPUs (AMD EPYC).", "r²SCANh relaxation (28 atoms, 24 k-points, spin-polarised, 5 steps): 6.8 min on 16 vCPUs (AMD EPYC).", "r²SCAN single point with band energies, 2 runs (56 atoms, 72 k-points, spin-polarised): 73 s (bands at 4 k-points) and 3.1 min (bands at 54 k-points) on 16 vCPUs (Intel Xeon).", "Together these used 13 vCPU-hours."]}}